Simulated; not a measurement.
{"title": "A matched pair for the selective deposition of Ru: Ru(EtCp)₂, with AcOH as the inhibitor, on Ru(0001) and on HfO₂", "precursor": "Ru(EtCp)₂ [bis(ethylcyclopentadienyl)ruthenium]", "inhibitor": "AcOH [acetic acid]", "co-reactant": "H₂ [hydrogen]", "series": ["Selective deposition: each precursor, after AcOH [acetic acid], on two surfaces. The first is bare Ru(0001), and the second is amorphous HfO₂ with 6.7 OH per nm²", "Selective deposition: Ru(EtCp)₂ [bis(ethylcyclopentadienyl)ruthenium], after each inhibitor, on two surfaces. The first is bare Ru(0001), and the second is amorphous HfO₂ with 6.7 OH per nm²", "Selective deposition: Ru(EtCp)₂ [bis(ethylcyclopentadienyl)ruthenium], after AcOH [acetic acid], on two surfaces. The first is bare Ru(0001), and the second is each member in turn"], "method": "Plane-wave PAW DFT, on periodic slabs. Learned potentials quenched any glass and proposed the poses and paths, and r²SCAN+rVV10 refined the lowest, so it gives the structures, bond lengths and charges. The other functionals' energies are single points on those structures, with hybrids only where the slab has a gap. A lower pose or path may exist, and only a few sorts of first reaction were searched. On a layer those were up to three sorts at what is left of the surface, and one attack on the inhibitor.", "known_errors": "Such calculations failed our test of whether they predict a measured selectivity. A kinetic rule, which we fixed beforehand, turned their energies into a call of growth on one surface, on the other, or with no selectivity. It was right for 22 of 50 published cases (44%), where always saying “no selectivity” is right for 25. Of the 25 selective cases it got 6 and had 3 backwards, and it called 9 of the other 25 selective. Where all the functionals agreed it was right for 19 of 38. On 24 further cases it got 11, as does that same guess. This tests the slabs, the energies and that rule together, and says nothing of any one energy's accuracy. The simpler comparisons of rates that are given here weren't tested themselves, and neither they nor the methods' agreement should be read as a forecast of whether or where a film grows. Each surface is one small, ideal patch, which is taken to stay as it is. A rate is that of the most reactive site that was found, however scarce, so a face with few such sites can seem as reactive as one with many. Steps, grain boundaries, dirt, later reactions, the precursor's decomposition in the gas and the growth of nuclei are left out, so a ratio of first steps' rates isn't a film's selectivity. This method's transition states missed our check against measurements: r²SCAN+rVV10 put 18 of 19, mostly of small molecules on silicon and metals, lower against the gas than experiments do, and was off by 0.38 eV on average (76% of their mean size, or 3.7 decades in a rate at 250 °C), and rev-vdW-DF2 by 0.30 eV (59%). A second check judged r²SCAN+rVV10's mean errors by pass marks that we fixed beforehand. Its measurements are mostly of small molecules, and its desorptions mostly of weakly bound ones, near 200 K. The 55 free-energy barriers to desorption from metals were 22% off, mostly too high, which passes, but is no better than guessing one value for all (rev-vdW-DF2 was 30% off, mostly too low, and misses). Without Au and Ag r²SCAN+rVV10's error is 32%, which would miss. The 31 on bare oxides and graphite were 18% off, which passes (rev-vdW-DF2 was 29% off, and misses). The 20 prefactors of desorption were 1.5 decades off, mostly too high, which only just passes, but is no better than guessing one value for all. The 16 free-energy barriers to a first reaction on metals were 26% off, mostly too low, which misses (rev-vdW-DF2 was 26% off, mostly too low, and misses). The 14 free-energy barriers to a layer's decomposition on metals were 51% off, mostly too high, which misses, and is no better than guessing one value for all (rev-vdW-DF2 was 50% off, and misses). The worst was four times too high, in a perfect layer that left its fragments no free site, and 3 more layers gave no value. The 10 chances that a precursor reacts at a collision were 4.2 decades off, too high in 8, which misses, and is no better than guessing one value for all (rev-vdW-DF2 was 4.0 decades off, too high in 8, and misses). About half of those references are our estimates from the dose that saturates a face, whereas the calculation is for its best site. The 12 chances that H₂ or CH₄ reacts at a collision with a metal were 1.6 decades off, too high in 12, which passes (rev-vdW-DF2 was 1.0 decades off, too high in 10, and passes). The 43 full layers' densities were 27% off, which misses. On metals the outcome was right for 42 of 43 molecules that react on heating, and 18 of 27 that leave whole, which misses. Another 5 of its slowest cases hadn't ended. No rate was checked for a precursor of Mo, Ru or Hf, on a native oxide, or for any precursor on a layer.", "definitions": "Energies are electronic ones, in eV, with no zero-point term. A binding energy, a top and a reaction energy count from the surface and the molecule apart, and are negative where they lie lower. A reaction's top is its highest saddle, or what stands in for one, and its products may lie higher still. Its barrier is that top above the whole molecule's bound state, as it's given. No barrier was searched between that state and the gas or a path's start, so the desorption barrier is taken as the binding's size. A reaction's values are those of the site where its path was followed, and its product may lie lower at another. A table of the fastest reaction's rates takes each method's own fastest at each temperature. But on a layer each reaction's way in from the gas was followed too, and gives the top where it's the harder step. A layer's loss counts from the intact layer, with any co-reactant apart. It's that of one of the better-held molecules, so a weaker one may go sooner, and the last ones later. A method that has no value for it is given r²SCAN+rVV10's in the fates. Those and the uptakes are a freshly dosed layer's, before any co-reactant. A star marks what is bound to the surface, and ·H a molecule or ligand that has taken up a hydrogen.", "rates": {"about": "Rates are by transition-state theory, from each named method's energies on r²SCAN+rVV10's structures, with a value for each temperature. The spread is the range of the methods' logarithms. rev-vdW-DF2 and optB88-vdW are close kin, so their agreement shows little. Gases are ideal, with their translation, rigid rotation, symmetry number and spin. Calculated vibrations are r²SCAN+rVV10's harmonic ones, of the whole molecule and of the surface's light atoms that it engages. A small imaginary one counts as real, and any under 50 cm⁻¹ is raised to that. Estimated vibrations come from a rule of ours, which turns a gas's rigid motions into soft vibrations and is fitted to calculated ones, so their prefactors are only typical ones. On 919 calculated states, most of them outside that fit, it misses the free energy's thermal part by 12% on average (about 13-fold in a rate at 280 °C), and by far more with bulky ligands, so it's shifted to match a like calculated state where there is one. For a bulky precursor that is bonded or reacting on an insulator's layer, that shift instead comes from fits of ours to how tightly its structure is held, made on about 4,000 calculated states. With each face left out in turn, they miss those states' thermal part by 5% on average (about threefold in a rate at 250 °C). They're less sure in the most crowded states, and at a top that is no saddle. On a conductor's layer the same fits are used, and are less sure, since they were made on insulators. They're corrected there by half of their mean miss on the clean face, for that precursor or else for others. Every site is taken to cover 0.2 nm², to match the calculated one, to ignore its neighbours and to trap each molecule that strikes it while it's empty. Desorption follows from that by detailed balance. “At once” marks a constant over kT/h, about 10¹³ s⁻¹, where this theory fails and no spread is given. A reaction's rate is how fast an unreacted site is converted for good, if that were its only reaction. A product can fall back until its by-product leaves, or until a further step uses it up, which is assumed to take a second. Only the time that a site spends unreacted is counted, so a rate can exceed that step's. A reaction with no barrier, whose product lies below the bound molecule, is taken straight from the gas, with no wait as that molecule, so its rate is an upper limit. A layer's group that leaves as a molecule counts as lost only once it's in the gas. An H atom that splits off an arriving molecule on a metal is assumed not to return. The rate includes the wait for a molecule, so it can't exceed the collisions, and methods that all reach that limit may still differ on the barrier. Tunnelling, other conformers and a weakly bound molecule's free gliding are left out, so the spread isn't the whole error. These are single steps on an ideal face, and not rates of growth.", "celsius": [150, 250, 350], "pressures_Pa": {"precursor": 10, "inhibitor": 100, "co-reactant": 100}}, "surfaces": {"Ru(0001)": {"is": "bare Ru(0001)", "work_function_eV": {"r²SCAN+rVV10": 5.15}}, "HfO₂": {"is": "amorphous HfO₂ with 6.7 OH per nm²", "note": "This is one patch of 1.2 nm² of one glass, whose sites differ from each other and from other patches'.", "slab's_band_edges_from_the_vacuum_eV": {"r²SCAN+rVV10": {"highest_filled": -5.69, "lowest_empty": -1.4}, "HSE06-D3(BJ)": {"highest_filled": -6.39, "lowest_empty": -1.07}}}}, "precursor_on_the_clean_surfaces": {"Ru(0001)": {"cell": "1.01 nm², 64 atoms before the gas, 3×3 k-points and 510 eV", "doubts": ["Some of these results are doubtful; see the notes after them."], "whole_molecule": {"held_by": "3 bonds between its Ru and the face's Ru and 5 bonds between its C and the face's Ru", "shortest_distances_Å": {"its Ru to the face's Ru": 2.56, "its C to the face's Ru": 2.14}, "its_most_stretched_bond": "Ru–C, by 114%", "bader_charge_of_the_bound_molecule_e": -0.38, "binding_energy_eV": {"r²SCAN+rVV10": -3.15, "rev-vdW-DF2": -2.7, "optB88-vdW": -2.62, "spread": "0.53 eV (17%)"}, "vibrations": "calculated", "desorption": {"log10_prefactor_per_second_at_250_C": 18.1, "log10_rate_constant_per_second": {"r²SCAN+rVV10": [-20.3, -13.0, -8.0], "rev-vdW-DF2": [-15.0, -8.6, -4.3], "optB88-vdW": [-14.0, -7.9, -3.7], "spread": [6.3, 5.1, 4.3]}}}, "fastest_reaction_by_r²SCAN+rVV10_at_250_C": {"equation": "Ru(EtCp)₂ → C₁₄H₁₇Ru* + H*, by C–H scission", "doubts": ["Its top is the highest structure on the lowest way through all that DFT's search calculated, and may be no true saddle.", "Some of these results are doubtful; see the notes after them."], "sort": "scission of one of its C–H bonds", "lengths_at_its_top_Å": {"C–H, parting": 1.44}, "bader_charge_of_the_gas's_atoms_at_its_end_e": -0.59, "reaction_energy_eV": {"r²SCAN+rVV10": -3.94, "rev-vdW-DF2": -3.44, "optB88-vdW": -3.31, "spread": "0.63 eV (16%)"}, "vibrations": "calculated", "log10_prefactor_per_second_at_250_C": 13.0, "notes_on_the_results": {"doubts": ["An approximate top stands in for its transition state, so its rate is rough.", "On its path the molecule comes near its periodic image, so the values include that contact."]}}, "other_reactions": [{"equation": "Ru(EtCp)₂ → Ru(EtCp)* + EtCp*", "no_result": "DFT followed it, but its top, its product or its rate was unsound, so its values are left out. As calculated it wasn't clearly faster than those that are given, though it might be."}], "notes_on_the_results": {"doubts": ["The bound molecule comes within 2.3 Å of its periodic image, so its energy includes that contact.", "The bound molecule has a bond far longer than in the gas (Ru–C, by 114%), so it's only loosely called whole. Its binding, and the barriers that count from it, are those of a molecule that has already opened or partly come apart."]}}, "HfO₂": {"cell": "1.19 nm², 105 atoms before the gas, 1×1 k-points and 540 eV", "doubts": ["Some of these results are doubtful; see the notes after them."], "whole_molecule": {"held_by": "no bond or hydrogen bond, going by distances", "shortest_distances_Å": {"its H to the face's Hf": 2.99}, "bader_charge_of_the_bound_molecule_e": 0.01, "binding_energy_eV": {"r²SCAN+rVV10": -1.4, "rev-vdW-DF2": -1.16, "optB88-vdW": -1.54, "HSE06-D3(BJ)": -1.65, "ωB97M-V": -1.52, "spread": "0.49 eV (35%)"}, "vibrations": "calculated", "desorption": {"log10_prefactor_per_second_at_250_C": 17.6, "log10_rate_constant_per_second": {"r²SCAN+rVV10": [2.2, 5.2, 7.2], "rev-vdW-DF2": [5.0, 7.5, 9.1], "optB88-vdW": [0.5, 3.8, 6.0], "HSE06-D3(BJ)": [-0.7, 2.8, 5.2], "ωB97M-V": [0.8, 4.0, 6.2], "spread": [5.7, 4.7, 3.9]}}}, "fastest_reaction_by_r²SCAN+rVV10_at_250_C": {"equation": "O–H* + Ru(EtCp)₂ → O–Ru(EtCp)* + EtCpH", "sort": "exchange of its EtCp with the face's O–H", "lengths_at_its_top_Å": {"O–H, parting": 1.8, "H–C, forming": 1.14, "Ru–O, forming": 2.99}, "reaction_energy_with_the_by_product_in_the_gas_eV": {"r²SCAN+rVV10": 1.28, "rev-vdW-DF2": 1.4, "optB88-vdW": 1.08, "HSE06-D3(BJ)": 1.24, "ωB97M-V": 1.3, "spread": "0.32 eV (25%)"}, "desorption_barrier_of_the_by_product_eV": {"r²SCAN+rVV10": 1.38, "rev-vdW-DF2": 1.33, "optB88-vdW": 1.45, "HSE06-D3(BJ)": 1.23, "ωB97M-V": 1.15, "spread": "0.30 eV (22%)"}, "vibrations": "calculated", "log10_prefactor_per_second_at_250_C": 11.8}, "other_reactions": [{"equation": "Ru(EtCp)₂ → Ru(EtCp)* + EtCp*", "doubts": ["Some of these results are doubtful; see the notes after them."], "r²SCAN+rVV10": {"reaction_energy_eV": 1.53}, "notes_on_the_results": {"doubts": ["At 250 °C its product mostly falls back.", "Its saddle is very loose, or another motion's."]}}], "notes_on_the_results": {"doubts": ["The bound molecule comes within 2.5 Å of its periodic image, so its energy includes that contact."]}}}, "inhibitor_on_the_clean_surfaces": {"Ru(0001)": {"cell": "1.01 nm², 64 atoms before the gas, 3×3 k-points and 540 eV", "whole_molecule": {"held_by": "1 bond between its O and the face's Ru", "shortest_distances_Å": {"its O to the face's Ru": 2.15}, "its_most_stretched_bond": "O–H, by 4%", "bader_charge_of_the_bound_molecule_e": -0.04, "binding_energy_eV": {"r²SCAN+rVV10": -1.11, "rev-vdW-DF2": -0.92, "optB88-vdW": -0.95, "spread": "0.19 eV (17%)"}, "vibrations": "calculated", "desorption": {"log10_prefactor_per_second_at_250_C": 16.7, "log10_rate_constant_per_second": {"r²SCAN+rVV10": [4.2, 6.6, 8.2], "rev-vdW-DF2": [6.4, 8.4, 9.7], "optB88-vdW": [6.1, 8.1, 9.5], "spread": [2.2, 1.8, 1.5]}}}, "fastest_reaction_by_r²SCAN+rVV10_at_250_C": {"equation": "AcOH → OAc* + H*, by O–H scission", "doubts": ["Some of these results are doubtful; see the notes after them."], "sort": "scission of its O–H bond", "lengths_at_its_top_Å": {"O–H, parting": 1.25}, "bader_charge_of_the_gas's_atoms_at_its_end_e": -0.89, "reaction_energy_eV": {"r²SCAN+rVV10": -2.26, "rev-vdW-DF2": -1.93, "optB88-vdW": -1.94, "spread": "0.33 eV (15%)"}, "vibrations": "calculated and estimated", "log10_prefactor_per_second_at_250_C": 12.8, "notes_on_the_results": {"doubts": ["Its reaction energy is that of a lower form of the product, to which no way was calculated."]}}, "other_reactions": [{"equation": "AcOH → C₂H₃O₂* + H*, by C–H scission", "doubts": ["Some of these results are doubtful; see the notes after them."], "r²SCAN+rVV10": {"reaction_energy_eV": -1.68}, "notes_on_the_results": {"doubts": ["Its reaction energy is that of a lower form of the product, to which no way was calculated."]}}]}, "HfO₂": {"cell": "1.19 nm², 105 atoms before the gas, 1×1 k-points and 540 eV", "whole_molecule": {"held_by": "1 bond between its O and the face's Hf and 1 hydrogen bond between its H and the face's O", "shortest_distances_Å": {"its O to the face's Hf": 2.34, "its H to the face's O": 1.51}, "its_most_stretched_bond": "O–H, by 7%", "bader_charge_of_the_bound_molecule_e": -0.03, "binding_energy_eV": {"r²SCAN+rVV10": -1.33, "rev-vdW-DF2": -1.14, "optB88-vdW": -1.29, "HSE06-D3(BJ)": -1.31, "ωB97M-V": -1.31, "spread": "0.19 eV (14%)"}, "vibrations": "calculated", "desorption": {"log10_prefactor_per_second_at_250_C": 17.5, "log10_rate_constant_per_second": {"r²SCAN+rVV10": [2.5, 7.3], "rev-vdW-DF2": [4.8, 7.2, 8.9], "optB88-vdW": [3.0, 5.8, 7.7], "HSE06-D3(BJ)": [2.8, 5.6, 7.5], "ωB97M-V": [2.7, 5.6, 7.5]}}}, "fastest_reaction_by_r²SCAN+rVV10_at_250_C": {"equation": "OH* + AcOH → OAc* + H₂O", "sort": "condensation of its O–H with the face's O–H group", "lengths_at_its_top_Å": {"O–H, parting": 1.2, "H–O, forming": 1.23, "Hf–O, forming": 2.49}, "reaction_energy_with_the_by_product_in_the_gas_eV": {"r²SCAN+rVV10": -0.66, "rev-vdW-DF2": -0.55, "optB88-vdW": -0.63, "HSE06-D3(BJ)": -0.63, "ωB97M-V": -0.67, "spread": "0.12 eV (18%)"}, "desorption_barrier_of_the_by_product_eV": {"r²SCAN+rVV10": 0.53, "rev-vdW-DF2": 0.41, "optB88-vdW": 0.46, "HSE06-D3(BJ)": 0.51, "ωB97M-V": 0.46, "spread": "0.12 eV (23%)"}, "vibrations": "calculated and estimated", "log10_prefactor_per_second_at_250_C": 13.1}, "other_reactions": [{"equation": "AcOH → OAc* + H*, by O–H scission", "r²SCAN+rVV10": {"reaction_energy_eV": -1.57}, "notes_on_the_results": {"doubts": ["No barrier was found.", "At 250 °C its product mostly falls back."]}}]}}, "inhibitor_layers": {"Ru(0001)": {"form": "a layer of C₂H₃O₂ from AcOH, held by O–Ru bonds (AcOH → C₂H₃O₂* + ½ H₂)", "molecules_in_the_cell": 12, "molecules_per_nm2": 7.6, "height_Å": 4.6, "bonds_to_the_face": {"O–Ru": {"for_each_molecule": 2.0, "mean_Å": 2.08}}, "share_of_the_face_hidden_from_above": 0.99, "widest_opening_from_above_Å": 0.4, "widest_opening_with_one_missing_Å": 2.1, "energy_of_adding_the_first_eV": {"r²SCAN+rVV10": -1.55, "rev-vdW-DF2": -1.35, "optB88-vdW": -1.44, "spread": "0.20 eV (13%)"}, "loss_by_heat": {"equation": "C₂H₃O₂* → C₂H₃O* + O*", "doubts": ["An acid's layer on a metal may also decompose by C–H scission, which wasn't searched, and so may go far sooner than this.", "Some of these results are doubtful; see the notes after them."], "reaction_energy_eV": {"r²SCAN+rVV10": 2.07, "rev-vdW-DF2": 2.01, "optB88-vdW": 2.04, "spread": "0.06 eV (3%)"}, "vibrations": "calculated and estimated", "log10_rate_of_crossing_its_top_per_molecule_per_second": {"r²SCAN+rVV10": [-19.1, -12.9, -8.7], "rev-vdW-DF2": [-18.3, -12.3, -8.2], "optB88-vdW": [-19.3, -13.0, -8.8], "spread": [1.0, 0.7, 0.6]}, "notes_on_the_results": {"doubts": ["By r²SCAN+rVV10 at 250 °C its product mostly falls back, so its rate of crossing is an upper limit on its decomposing by this path.", "In C₂H₃O₂* → C₂H₃O* + O* nothing was followed to the gas. Its products lie where the path ended, which may be far above their lowest places. So the molecule may decompose nearly as fast as it crosses that top."]}}, "loss_by_H₂": {"equation": "C₂H₃O₂* + H₂ → AcOH + H*", "doubts": ["Some of these results are doubtful; see the notes after them."], "reaction_energy_with_the_by_product_in_the_gas_eV": {"r²SCAN+rVV10": 1.78, "rev-vdW-DF2": 1.55, "optB88-vdW": 1.76, "spread": "0.23 eV (13%)"}, "vibrations": "calculated", "notes_on_the_results": {"doubts": ["This is of H₂'s binding. The face has rearranged under the bound molecule, in that 1 of its Ru–O bonds parted. The binding includes that, and no barrier to it was searched for."]}}}, "HfO₂": {"height_Å": 2.2, "bonds_to_the_face": {"C–Hf": {"for_each_molecule": 0.2, "mean_Å": 2.74}, "O–Hf": {"for_each_molecule": 2.4, "mean_Å": 2.26}}, "share_of_the_face_hidden_from_above": 0.95, "widest_opening_with_one_missing_Å": 1.4, "energy_of_adding_the_first_eV": {"r²SCAN+rVV10": -0.66, "rev-vdW-DF2": -0.55, "optB88-vdW": -0.63, "HSE06-D3(BJ)": -0.63, "ωB97M-V": -0.67, "spread": "0.12 eV (18%)"}, "loss_by_H₂": {"equation": "C₂H₃O₂* + H₂ → AcOH + H*", "doubts": ["Its top is the highest structure on the lowest way through all that DFT's search calculated, and may be no true saddle.", "Where a top has no imaginary vibration, its softest one is taken as the reaction's.", "Some of these results are doubtful; see the notes after them."], "reaction_energy_with_the_by_product_in_the_gas_eV": {"r²SCAN+rVV10": 2.56, "rev-vdW-DF2": 2.29, "optB88-vdW": 2.53, "HSE06-D3(BJ)": 2.25, "ωB97M-V": 2.61, "spread": "0.36 eV (14%)"}, "vibrations": "calculated", "notes_on_the_results": {"doubts": ["An approximate top stands in for its transition state, so its rate is rough.", "Its top has no imaginary vibration among the atoms that were moved, so it's very flat, or needs more of the face to move.", "The layer is crowded, in that its weakest molecule gains 0.8 eV less than a lone one in r²SCAN+rVV10. Any one molecule's loss can relieve that, so a fast loss may only thin the layer.", "Some states of C₂H₃O₂* + H₂ → AcOH + H* were found at another of the layer's molecules than its first path, so the atoms that are listed for those may be a bystander's."]}}, "notes_on_the_results": {"doubts": ["At 200 °C, with the inhibitor at 100 Pa and what it gives off at 0.1 Pa, this layer's free energy is about 0.3 eV a cell above that of a layer of 7 molecules, by r²SCAN+rVV10 and a lone molecule's thermal terms. So it would fill only with more of the inhibitor, or less of that gas."]}}}, "precursor_on_a_full_layer": {"Ru(0001)": {"cell": "1.57 nm², with 184 atoms in the slab and its layer, 2×2 k-points and a cutoff of 540 eV", "not_searched": ["The clean face's reaction Ru(EtCp)₂ → Ru(EtCp)* + EtCp* wasn't searched here."], "whole_molecule": {"held_by": "no bond or hydrogen bond, going by distances", "shortest_distances_Å": {"its H to an inhibitor's H": 2.17}, "height_of_its_Ru_above_the_undisturbed_layer's_highest_heavy_atom_Å": 4.9, "bader_charge_of_the_bound_molecule_e": 0.01, "binding_energy_eV": {"r²SCAN+rVV10": -0.53, "rev-vdW-DF2": -0.42, "optB88-vdW": -0.63, "spread": "0.21 eV (40%)"}, "vibrations": "estimated", "desorption": {"log10_rate_constant_per_second": {"r²SCAN+rVV10": ["at once", "at once", "at once"], "rev-vdW-DF2": ["at once", "at once", "at once"], "optB88-vdW": [12.0, "at once", "at once"]}}}}, "HfO₂": {"cell": "1.19 nm², with 145 atoms in the slab and its layer, 1×1 k-points and a cutoff of 540 eV", "whole_molecule": {"held_by": "no bond or hydrogen bond, going by distances", "shortest_distances_Å": {"its H to an inhibitor's O": 2.37}, "height_of_its_Ru_above_the_undisturbed_layer's_highest_heavy_atom_Å": 1.7, "bader_charge_of_the_bound_molecule_e": 0.02, "binding_energy_eV": {"r²SCAN+rVV10": -0.75, "rev-vdW-DF2": -0.66, "optB88-vdW": -0.95, "HSE06-D3(BJ)": -0.77, "ωB97M-V": -0.87, "spread": "0.29 eV (39%)"}, "vibrations": "estimated", "desorption": {"log10_prefactor_per_second_at_250_C": 18.2, "log10_rate_constant_per_second": {"r²SCAN+rVV10": [10.6, 12.1, 13.0], "rev-vdW-DF2": [11.7, 13.0, "at once"], "optB88-vdW": [8.2, 10.2, 11.5], "HSE06-D3(BJ)": [10.4, 11.9, 12.9], "ωB97M-V": [9.3, 11.0, 12.1], "spread": [3.5, 2.8, null]}}}, "reactions": "The layer leaves no site for exchange of its EtCp with the face's O–H. The clean face's reaction Ru(EtCp)₂ → Ru(EtCp)* + EtCp* wasn't searched here. The products of an attack at the O that anchors the inhibitor, with a ligand going to the face's Hf didn't keep their bonds as DFT relaxed them."}}, "precursor_on_a_layer_with_one_molecule_missing": {"Ru(0001)": {"cell": "1.57 nm², with 177 atoms in the slab and its layer, 2×2 k-points and a cutoff of 540 eV", "not_searched": ["The clean face's reaction Ru(EtCp)₂ → Ru(EtCp)* + EtCp* wasn't searched here."], "whole_molecule": {"held_by": "no bond or hydrogen bond, going by distances", "shortest_distances_Å": {"its C to an inhibitor's H": 2.59}, "height_of_its_Ru_above_the_undisturbed_layer's_highest_heavy_atom_Å": 3.4, "bader_charge_of_the_bound_molecule_e": 0.01, "binding_energy_eV": {"r²SCAN+rVV10": -0.65, "rev-vdW-DF2": -0.53, "optB88-vdW": -0.81, "spread": "0.28 eV (43%)"}, "vibrations": "estimated", "desorption": {"log10_rate_constant_per_second": {"r²SCAN+rVV10": [11.8, "at once", "at once"], "rev-vdW-DF2": ["at once", "at once", "at once"], "optB88-vdW": [10.0, 11.6, 12.6]}}}, "fastest_reaction_by_r²SCAN+rVV10_at_250_C": {"equation": "Ru(EtCp)₂ → C₁₄H₁₇Ru* + H*, by C–H scission", "doubts": ["Some of these results are doubtful; see the notes after them."], "sort": "scission of one of its C–H bonds", "lengths_at_its_top_Å": {"C–H, parting": 1.65}, "reaction_energy_eV": {"r²SCAN+rVV10": -0.19, "rev-vdW-DF2": 0.27, "optB88-vdW": 0.11, "spread": "0.46 eV (242%)"}, "vibrations": "estimated", "log10_prefactor_per_second_at_250_C": 12.3, "notes_on_the_results": {"doubts": ["By r²SCAN+rVV10 at 250 °C its H could return within a second, so its rate holds only if that H is carried off."]}}}, "HfO₂": {"cell": "1.19 nm², with 140 atoms in the slab and its layer, 1×1 k-points and a cutoff of 540 eV", "not_searched": ["The clean face's reaction Ru(EtCp)₂ → Ru(EtCp)* + EtCp* wasn't searched here."], "whole_molecule": {"held_by": "no bond or hydrogen bond, going by distances", "shortest_distances_Å": {"its H to an inhibitor's H": 2.17}, "height_of_its_Ru_above_the_undisturbed_layer's_highest_heavy_atom_Å": 2.4, "bader_charge_of_the_bound_molecule_e": 0.01, "binding_energy_eV": {"r²SCAN+rVV10": -0.68, "rev-vdW-DF2": -0.6, "optB88-vdW": -0.86, "HSE06-D3(BJ)": -0.71, "ωB97M-V": -0.77, "spread": "0.26 eV (38%)"}, "vibrations": "estimated", "desorption": {"log10_prefactor_per_second_at_250_C": 18.2, "log10_rate_constant_per_second": {"r²SCAN+rVV10": [11.4, 12.7, "at once"], "rev-vdW-DF2": [12.4, "at once", "at once"], "optB88-vdW": [9.3, 11.0, 12.2], "HSE06-D3(BJ)": [11.2, 12.5, "at once"], "ωB97M-V": [10.4, 11.9, 12.9], "spread": [3.1, null, null]}}}, "fastest_reaction_by_r²SCAN+rVV10_at_250_C": {"equation": "O–H* + Ru(EtCp)₂ → O–Ru(EtCp)* + EtCpH", "doubts": ["Some of these results are doubtful; see the notes after them."], "sort": "exchange of its EtCp with the face's O–H", "lengths_at_its_top_Å": {"O–H, parting": 1.3, "H–C, forming": 1.3, "Ru–O, forming": 2.14}, "reaction_energy_with_the_by_product_in_the_gas_eV": {"r²SCAN+rVV10": 2.48, "rev-vdW-DF2": 2.49, "optB88-vdW": 2.19, "HSE06-D3(BJ)": 2.65, "ωB97M-V": 2.64, "spread": "0.46 eV (19%)"}, "desorption_barrier_of_the_by_product_eV": {"r²SCAN+rVV10": 1.2, "rev-vdW-DF2": 1.12, "optB88-vdW": 1.3, "HSE06-D3(BJ)": 0.99, "ωB97M-V": 1.11, "spread": "0.31 eV (26%)"}, "vibrations": "estimated", "log10_prefactor_per_second_at_250_C": 12.7, "notes_on_the_results": {"doubts": ["Its saddle wasn't followed down to the reactants and the products.", "The search moved inhibitors by up to 2.0 Å across the face, and the energies include that. No barrier to those moves was calculated, so the layer may block more than this shows.", "The search drew one of the face's own O atoms 2.7 Å up, and the energies include that. No barrier to that was calculated.", "The search drew one of the face's own O atoms 2.7 Å up in the products, and the energies include that. No barrier to that was calculated.", "Other bonds changed too, or an inhibitor was pushed up, and the energies include that."]}}}}, "comparison": {"about": "These are calculated steps on ideal slabs, and no forecast of whether or where a film grows, even where the methods agree. A rule that we built on such steps called 22 of 50 published cases of selective deposition rightly (44%), where always saying “no selectivity” gets 25. What follows comes from the same states as the rates above. The precursor's uptake is how often an empty site gains it for at least a second. Where the bound molecule stays that long, every collision is assumed to count, less any that a calculated saddle before that state turns back. Otherwise it's the collisions times the chance of its likeliest reaction that leaves its central atom there. It has a range where a product can fall back or carry that atom off, or where the whole molecule, if it ignored its neighbours, would fill most sites but leaves within a second, as the further step that uses that state up takes a second or no time. Where r²SCAN+rVV10 has a by-product leave within that second, its calculated exit is the further step, and gives no range. By our own criterion the inhibitor stays where a lone molecule takes the layer's form within 100 s at 100 Pa, and then can't return to the gas within a second. A form that loses an H to a metal, or an acidic one to a bare metallic nitride's N or a metal's adsorbed O (whose hop to the metal is assumed), stays instead unless it's over 0.2 eV uphill in free energy, with that H adsorbed or gone as H₂ at 0.1 Pa, and always where we lack the H's energy. The layer is then taken to be complete, unless heat removes one of its molecules, or takes one over the top of a scission on a metal (other than a β hydrogen's), within a second, which may only thin it, and the precursor then has no rate. Nor has it where a form that wouldn't last crosses such a top, or loses one of two fragments other than H, sooner than it returns to the gas. Otherwise, where no form stays the surface is taken to be clean, though a few molecules may still break there, and where only another form does, whose layer wasn't calculated, the precursor has no rate. A layer is full by our own cut-off on what a further molecule gains, and a missing molecule's site is as it was before the inhibitor came. Further bonds, cross-links and reactions of a molecule's leftover ligands are left out, and only a few sorts of loss were searched. A form that has given off a by-product is assumed not to return, though on a hydroxylated oxide it might, by taking a neighbouring OH's proton.", "the_inhibitor's_fate": {"Ru(0001)": {"note": "These leave out a possible way of decomposing, which wasn't searched.", "r²SCAN+rVV10": ["stays", "stays", "stays"], "rev-vdW-DF2": ["stays", "stays", "stays"], "optB88-vdW": ["stays", "stays", "stays"]}, "HfO₂": {"note": "These leave out its decomposition, which has no calculated rate.", "r²SCAN+rVV10": ["stays but may not fill its layer", "stays but may not fill its layer", "stays but may not fill its layer"], "rev-vdW-DF2": ["stays but may not fill its layer", "stays but may not fill its layer", "stays but may not fill its layer"], "optB88-vdW": ["stays", "stays", "stays"], "HSE06-D3(BJ)": ["stays but may not fill its layer", "stays but may not fill its layer", "stays but may not fill its layer"], "ωB97M-V": ["stays but may not fill its layer", "stays but may not fill its layer", "stays"]}}, "log10_of_the_precursor's_uptake_on_Ru(0001)_over_that_on_HfO₂": {"without the inhibitor": {"r²SCAN+rVV10": ["0.0 to 15.3", 13.0, 11.7], "rev-vdW-DF2": [16.9, 14.3, 12.9], "optB88-vdW": ["0.0 to 13.0", "0.0 to 10.7", 9.6], "spread": [16.9, 14.3, 3.3]}}, "at_250_C": {"the inhibitor": "By r²SCAN+rVV10, on Ru(0001) the inhibitor stays, and on HfO₂ it stays but may not fill its layer. On Ru(0001) the layer may decompose far sooner than calculated, by a scission that wasn't searched. On HfO₂ the full layer's free energy is about 0.3 eV a cell above that of 7 of its 8 molecules, with its by-product at 0.1 Pa, so it may not fill. On HfO₂ no rate is given for the layer's loss by heat. The film's own surface is like Ru(0001), so in this model further doses of the inhibitor would fare on the film as they do there.", "without the inhibitor": "By r²SCAN+rVV10, on Ru(0001) the precursor binds by 3.2 eV and stays, and is assumed to be taken up at every collision, which is an upper limit, as any barrier on its way in is left out. On Ru(0001) its bound state already has a bond far longer than in the gas, and so is partly reacted. On HfO₂ the precursor is taken up by reacting (O–H* + Ru(EtCp)₂ → O–Ru(EtCp)* + EtCpH), at about 10^-9 s⁻¹. Its calculated uptake is at least tenfold faster on Ru(0001) by r²SCAN+rVV10 and rev-vdW-DF2, but left undecided between the two by optB88-vdW."}}, "run_times": {"about": "Measured hours of all the calculations that this pair draws on, most of which other records share. A card is a GPU.", "programs": ["dft", "dft", "PET-MAD-S 1.6.0", "dft-python", "simple-dftd3 1.7"], "r²SCAN+rVV10": {"core_hours": 2555.12, "card_hours": 0.85}, "rev-vdW-DF2": {"core_hours": 226.18}, "optB88-vdW": {"core_hours": 230.31}, "HSE06-D3(BJ)": {"core_hours": 11.76, "card_hours": 0.28}, "ωB97M-V": {"core_hours": 40.48, "card_hours": 0.66}, "searches, and other runs": {"core_hours": 909.48, "card_hours": 0.3}}}